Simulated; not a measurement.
{"formula": "Ga2AlTe3", "space_group": "C2/m", "property": "one free layer's structure and bands, and the energy to peel it off the crystal", "method": {"name": "r²SCAN+rVV10, with HSE06 for the gap that is marked so", "program": "dft", "known_error": "In our tests its exfoliation energies lay within the wide scatter of measurements for three crystals and 35% under the one measurement for a fourth, the gaps of 11 monolayers were on average a fifth narrower than tunnelling spectra give on a substrate (which itself narrows them), and the ionisation energies of three dichalcogenides were within 0.15 eV of the usual values on a substrate, so that with the narrow gaps their affinities came out 0.4 to 0.6 eV too large, while wide-gap BN's ionisation energy was 1.5 eV too small. Those tests were all without HSE06."}, "notes": ["Here k is in the reciprocal vectors of the layer's cell.", "The layer's other figures leave out spin–orbit coupling.", "The shortest contact between the crystal's layers is Te–Te.", "The layer was relaxed with about 14 Å of vacuum between its images, keeping its symmetry, and wasn't tested for distortions or unstable vibrations. Its cell is converged to about 0.3% by its stress, with any steps made between relaxations in fixed cells.", "The space group and the ground state are the bulk crystal's, as are the sizes of the errors in the later notes, though their warnings about the method hold for the layer too.", "The remaining notes are on the crystal's structure and ground state.", "The gap in r²SCAN+rVV10 is typically 20 to 30% too narrow, by our tests."], "caution": "Some of these results are doubtful; see the notes after them.", "values": {"exfoliation_energy_meV_per_Å2": 14.1, "exfoliation_energy_meV_per_atom": 56, "layer_band_gap_eV": 1.92, "layer_gap_is_direct": true, "layer_valence_top_at": "k = (0, 0.5)", "layer_conduction_bottom_at": "k = (0, 0.5)", "layer_band_gap_hse06_eV": 2.29, "layer_band_gap_with_spin_orbit_eV": 1.85, "layer_ionisation_energy_eV": 5.27, "layer_electron_affinity_eV": 3.35, "layer_magnetic_order": "none", "layer_thickness_between_outermost_nuclei_Å": 5.51, "layer_strain_when_freed_percent": {"least": -0.5, "greatest": -0.3}, "layer_spacing_in_the_crystal_Å": 7.71, "shortest_contact_between_layers_Å": 4.05}, "structure": {"free_layer": {"layer_group_in_its_standard_setting": "c2/m11", "cell": {"a": 4.078, "b": 11.871, "gamma": 99.89}, "columns": ["element", "x", "y", "height_Å"], "atoms": [["Ga", 0.3176, 0.6353, -0.997], ["Ga", 0.05, 0.0999, -0.312], ["Ga", 0.95, 0.9001, 0.312], ["Ga", 0.6824, 0.3647, 0.997], ["Al", 0.6835, 0.367, -1.473], ["Al", 0.3165, 0.633, 1.473], ["Te", 0.231, 0.4621, -2.754], ["Te", 0.5727, 0.1454, -1.975], ["Te", 0.883, 0.7661, -1.842], ["Te", 0.117, 0.2339, 1.842], ["Te", 0.4273, 0.8546, 1.975], ["Te", 0.769, 0.5379, 2.754]], "relaxed_in": "r²SCAN+rVV10"}, "bulk_crystal": {"cell": {"a": 17.776, "b": 4.091, "c": 10.638, "beta": 106.62}, "sites": [["Ga", "4i", 0.0625, 0, 0.0847], ["Ga", "4i", 0.3576, 0, 0.5861], ["Al", "4i", 0.2568, 0, 0.7044], ["Te", "4i", 0.0433, 0, 0.3246], ["Te", "4i", 0.342, 0, 0.3282], ["Te", "4i", 0.3471, 0, 0.9498]], "relaxed_in": "r²SCAN+rVV10", "starting_structure": "a calculated one, made by putting other elements into a structure from the Materials Project or the Crystallography Open Database and relaxing it with the learned potential PET-OMat"}}, "ground_state": {"method": "r²SCAN+rVV10", "program": "dft", "energy_above_hull_meV_per_atom": 0, "magnetic_order": "none"}, "notes_on_the_results": {"notes": ["Where the edges lie is less sure than the gap, since other valleys may come close.", "In HSE06, by the DFT code, at the same positions and without spin–orbit coupling, the layer's gap is 2.29 eV, direct or nearly so. The crystal's gap in HSE06 is 1.91 eV.", "In the DFT code's r²SCAN+rVV10, the layer's gap is 1.85 eV with spin–orbit coupling and 1.92 eV without."]}, "run_times": {"this_property": ["r²SCAN+rVV10 single point, 6 runs (12 atoms): from 11 s (48 k-points) to 15 s (12 k-points, cell with vacuum) on 4 vCPUs (AMD EPYC), summing to 83 s.", "r²SCAN+rVV10 single point, 7 runs (12 atoms, 48 k-points): 7 to 12 s each on 16 vCPUs (AMD EPYC), summing to 63 s.", "r²SCAN+rVV10 relaxation in a fixed cell, 4 runs (12 atoms, 12 k-points, cell with vacuum, 5 steps): 11 to 13 s each on 16 vCPUs (AMD EPYC), summing to 48 s.", "r²SCAN+rVV10 single point with band energies, 4 runs (12 atoms, 12 k-points): from 14 s (bands at 23 k-points, cell with vacuum) to 16 s (bands at 36 k-points, cell with vacuum) on 16 vCPUs (AMD EPYC), summing to 59 s.", "HSE06 single point with band energies (12 atoms, 12 k-points, bands at 3 k-points, cell with vacuum): 41 s on 32 vCPUs (AMD EPYC).", "HSE06 single point with band energies (12 atoms, 36 k-points, bands at 5 k-points): 33 s on 16 vCPUs (AMD EPYC).", "r²SCAN+rVV10+SOC single point with band energies (12 atoms, 12 k-points, bands at 11 k-points, cell with vacuum): 23 s on 16 vCPUs (AMD EPYC).", "Together these used 88 vCPU-minutes."]}}